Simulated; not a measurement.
{"material": "amorphous La₈₂Zr₁₈ oxide", "nominal_atomic_percent": {"La": 31.66, "O": 61.39, "Zr": 6.95}, "how_its_cells_were_made": "The learned potential PET-MAD-S 1.6 cooled 6 melts of about 101 atoms (starting temperature 3500 to 4000 K) at 77 to 250 K/ps, with its pressure corrected to DFT's, to 45% of their starting temperature, and then to 300 K in a few ps. VASP, in r²SCAN+rVV10 without spin, then relaxed each glass's atoms and volume at 0 K. Springs kept the hot anions from pairing. So fast a quench leaves more disorder than a real glass has, and the composition may really crystallise or unmix.", "cell": "Number 4 of 6. One cell's values scatter about the glass's.", "atoms_in_the_cell": {"La": 32, "O": 62, "Zr": 7}, "structure": {"method": "A learned potential's quench, last relaxed in r²SCAN+rVV10 by our DFT code.", "cubic_cell_side_angstrom": 11.888, "positions_angstrom": {"La": [[3.6, 10.91, 2.48], [1.93, 0.88, 8.31], [3.07, 4.9, 1.68], [4.9, 3.2, 7.65], [5.44, 8.19, 0.94], [0.05, 2.25, 3.57], [1.75, 1.56, 0.22], [5.69, 5.02, 4.28], [0.53, 7.4, 3.61], [11.04, 3.41, 7.08], [11.01, 6.89, 8.64], [1.69, 4.33, 9.59], [7.68, 8.21, 9.63], [11.11, 10.75, 10.21], [8.1, 7.72, 3.39], [7.21, 4.92, 0.89], [2.31, 9.11, 8.03], [3.2, 2.18, 4.46], [7.88, 2.39, 5.67], [4.74, 6.04, 10.05], [2.15, 5.29, 6.02], [6.15, 1.74, 2.38], [11.1, 10.6, 2.41], [10.04, 7.85, 0.45], [9.44, 1.78, 0.72], [9.71, 9.85, 6.32], [4.33, 11.0, 10.62], [11.34, 4.92, 0.47], [1.79, 8.09, 11.58], [4.19, 8.19, 4.87], [8.32, 4.41, 9.43], [7.85, 0.61, 8.92]], "O": [[6.23, 6.41, 2.37], [9.45, 5.24, 7.6], [0.4, 6.19, 10.51], [0.47, 5.23, 7.71], [3.36, 10.19, 5.85], [0.84, 6.64, 1.44], [9.52, 3.76, 11.32], [3.27, 6.19, 3.9], [1.14, 3.0, 5.61], [7.55, 0.77, 4.06], [5.9, 0.77, 10.2], [6.08, 3.69, 9.65], [6.21, 10.33, 5.83], [3.44, 5.05, 8.2], [1.91, 2.83, 2.51], [8.9, 2.44, 7.95], [9.22, 5.86, 1.91], [1.66, 11.67, 10.37], [11.73, 9.58, 0.38], [6.35, 9.77, 10.98], [7.63, 3.72, 3.31], [11.67, 0.86, 1.28], [10.45, 8.31, 2.68], [0.91, 11.01, 7.04], [4.69, 4.28, 0.04], [8.81, 6.03, 4.84], [9.15, 11.45, 1.71], [10.5, 3.39, 2.14], [0.42, 2.53, 8.89], [3.62, 6.76, 0.27], [8.86, 0.21, 10.99], [5.33, 9.33, 3.21], [9.48, 10.94, 8.26], [6.95, 2.56, 0.41], [6.36, 7.11, 5.42], [2.21, 9.29, 3.53], [6.3, 1.12, 7.05], [6.35, 11.27, 1.73], [8.47, 9.86, 4.33], [1.98, 7.72, 6.15], [7.91, 8.78, 1.27], [0.28, 8.9, 9.28], [6.82, 4.35, 6.38], [6.77, 6.35, 8.48], [3.98, 11.01, 8.3], [8.9, 7.97, 7.37], [3.41, 2.39, 9.8], [3.48, 8.19, 9.74], [3.52, 9.71, 0.59], [1.47, 0.14, 3.87], [4.07, 1.09, 0.58], [11.55, 9.67, 4.79], [3.56, 1.37, 6.67], [1.42, 3.81, 11.88], [6.59, 6.7, 11.28], [4.82, 0.28, 4.2], [4.66, 3.4, 2.95], [10.01, 2.99, 4.93], [9.21, 9.48, 10.94], [4.05, 3.97, 5.64], [9.35, 6.62, 10.28], [11.57, 5.26, 4.07]], "Zr": [[9.67, 4.65, 3.61], [4.81, 11.61, 6.52], [7.85, 10.63, 0.36], [5.12, 2.46, 11.06], [1.44, 10.49, 5.14], [7.78, 6.27, 6.68], [6.76, 10.83, 3.95]]}}, "density": {"method": "The volume that VASP's r²SCAN+rVV10 gave after the learned potential's quench.", "known_error": "It was 4% from the measured density (root mean square) in 45 oxide glasses and dense films.", "g_per_cm3": 6.01}, "thermal_conductivity": {"method": "Calculated by the harmonic theory of Allen and Feldman, in r²SCAN+rVV10 without spin, by our plane-wave PAW DFT code. That relaxed the cell's atoms again at its volume, to 0.003 eV/Å, and found its force constants by perturbation theory, at 500 eV and Γ. They were interpolated to 4×4×4 wavevectors, with the long-ranged forces of the Born charges. A mode's diffusivity sums its couplings to the others by the heat flux, and we gave that sum's delta function a Gaussian's standard deviation of 0.83 meV, which is four spacings of the lower half of the modes. The modes have Bose–Einstein statistics, and the structure is frozen at every temperature. Anharmonicity, the long free paths of sound waves, any electrons' heat and a film's interfaces are left out.", "known_error": "It usually reads low, and it failed its check on films. For about 55 bulk oxide glasses at room temperature, it gave a median 0.8 of the measured value, and 0.65 to 1.1 for eight in ten. About a quarter of those were measured as diffusivities, which we multiplied by our own heat capacities. For 19 oxide and nitride films the median was 0.8 too, but that range was 0.5 to 1.6, and it predicted the changes between one laboratory's films no better than assuming none. In–Zn and In–Ga–Zn oxides read 0.45 to 0.75, and no oxide of Hf or Zr could be checked. Other temperatures are nearly unchecked, and the cold values can be much lower still, as Si₃N₄'s was at 100 K.", "cautions": ["Some of these results are doubtful; see the notes after them."], "at_300_k_w_per_m_k": 0.72, "along_x_y_and_z_at_300_k_w_per_m_k": [0.71, 0.732, 0.719], "by_temperature_w_per_m_k": {"100 K": 0.43, "150 K": 0.557, "200 K": 0.637, "250 K": 0.687, "300 K": 0.72, "400 K": 0.758, "500 K": 0.778, "600 K": 0.79}, "notes_on_the_results": {"cautions": ["In this cell, some interpolated modes away from Γ are imaginary, and are left out."]}}, "dielectric_response": {"method": "Perturbation theory in r²SCAN+rVV10 by our DFT code, on a shifted 2×2×2 mesh, with the ions' part from the harmonic modes at Γ. One soft mode can dominate that part in a cell.", "known_error": "These weren't themselves checked against measurements. In 356 oxide cells both constants were a median 2% above those of a method in VASP, whose static constant erred by about 25% against measured oxides. That one was 1.6 to 1.8 times too high for five of nine films with much La or Zr, and only 0.4 to 0.6 of the four highest measured constants, those of Nb₂O₅, SrTa₂O₆, LaLuO₃ and a bismuth borate.", "electronic_dielectric_constant": 4.29, "static_dielectric_constant": 32.6, "mean_born_charges_e": {"La": 4.07, "O": -2.67, "Zr": 5.03}}, "notes_on_the_results": {"remarks": ["1 of the 6 melts showed Bragg peaks at first, and ended amorphous only when cooled again, faster."]}, "run_times": ["r²SCAN+rVV10 relaxation, perturbation theory with a field and Allen–Feldman sums in our DFT code (101 atoms): 765 s on 16 vCPUs (AMD EPYC)."]}